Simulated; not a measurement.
{"formula": "SrGeSeO6", "space_group": "P312", "property": "Bader charges", "method": {"name": "r²SCAN, with Bader's analysis of the density", "program": "our DFT code", "known_error": "In our tests on over 100 crystals, our DFT code's and VASP's mean charges of an element differed by 0.01 e in the median, and by about 0.3 e at most, in perchlorates, where our DFT code's match a calculation with all the electrons."}, "notes": ["A Bader charge is not an oxidation state: in a salt it's usually smaller, and in an alloy it also counts how the atoms share the space.", "Our own script averages the atoms' charges, and gives any maximum of the density on a bond between two like atoms of a non-metal or metalloid to those atoms.", "The remaining notes are on the crystal's structure and ground state.", "The gap in r²SCAN is typically 20 to 30% too narrow, by our tests."], "values": {"mean_charges_e": {"Sr": 1.72, "Ge": 2.54, "Se": 2.91, "O": -1.19}, "mean_basin_volumes_Å3": {"Sr": 17.5, "Ge": 6.1, "Se": 6.3, "O": 13.9}}, "structure": {"cell": {"a": 4.903, "c": 5.443}, "sites": [["Sr", "1a", 0, 0, 0], ["Ge", "1d", "1/3", "2/3", 0.5], ["Se", "1f", "2/3", "1/3", 0.5], ["O", "6l", 0.3882, 0.013, 0.6908]], "relaxed_in": "r²SCAN", "starting_structure": "a calculated one from the Open Quantum Materials Database"}, "ground_state": {"method": "r²SCAN", "program": "our DFT code", "energy_above_hull_meV_per_atom": 112, "magnetic_order": "none"}, "run_times": {"this_property": ["Our DFT code, r²SCAN single point with Bader charges (9 atoms, 448 k-points): 15 s on 4 vCPUs (AMD EPYC)."]}}